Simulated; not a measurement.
{"material": "amorphous SiO₂/largely crystalline HfO₂ with an oxide layer of 50% Bi and 50% Ge", "family": "dipole layers between amorphous silica and largely crystalline hafnia", "design": {"dopant": "Ge", "codopant": "Bi", "share": 50}, "added_cations_1e14_per_cm2": {"Bi": 3.63, "Ge": 3.63}, "method": "Learned potentials made this structure. NEP89 quenched the two films, and PET-MAD relaxed them, and then, with every mass set to 25 u, melted the middle of the stack at 5000 K, held it at 3200 K for 4.5 ps, cooled it to 1400 K in 9 ps and then to 100 K, and relaxed it. r²SCAN at 500 eV (PAW, Γ point, dipole correction) then relaxed it for up to 12 steps, towards 0.12 eV/Å. Atoms tagged 0 stayed where the potentials put them, and those tagged 2 moved as one body. The undoped stacks' and crystalline oxides' values were calculated beforehand in the DFT code, with the same PAW files. A threshold shift is the vacuum step of a blank, which is the same stack with a layer of HfO₂, less this stack's.", "check_against_measurements": "This method missed its check: for six elements, differences between mean shifts were 0.32 V off, where 0.25 was allowed and predicting no change gives 0.44. That supports a large change's direction, and not its size. The other quantities are unchecked. No measured shift was compared for Bi. No measured shift was compared for Ge.", "limits": "There is no silicon channel, gate metal or fixed charge, and the layer was put at the interface by hand. The potentials have no explicit long-range electrostatics. PET-MAD's energies favour large dipoles more than r²SCAN's do, so it probably exaggerates differences between layers. The slab's free faces can set its gap. The melt's height is fixed by an assumed volume for each oxide, which the added thickness mostly repeats.", "note": "This is one small glass. Its step scatters from glass to glass by 0.6 to 1.2 V, depending on the layer, so only the mean of many is a prediction. A state's shares are as the DFT code divides it among the atoms, and another division would give other shares.", "zero_of_the_shifts": "The blank only adds HfO₂ to HfO₂, which should shift nothing, yet its vacuum step lies 0.26 ± 0.05 V from that of the stack with no layer, for an unknown cause. So the zero of these shifts is unsure by about that much, and those from the blank were mostly more negative than the measured ones.", "threshold_shift_of_all_cells_V": {"mean": -0.493, "standard_error": 0.067, "cells": 128, "mean_from_the_stack_with_no_layer": -0.228}, "r2SCAN": {"vacuum_step_hafnia_less_silica_eV": -0.092, "slab_gap_eV": 2.317, "highest_filled_state_shares": {"O": 0.95, "Si": 0.0, "Hf": 0.05, "Bi": 0.0, "Ge": 0.0}, "lowest_empty_state_shares": {"O": 0.42, "Si": 0.02, "Hf": 0.0, "Bi": 0.52, "Ge": 0.03}, "threshold_shift_V": -0.675, "largest_force_left_eV_per_angstrom": 0.055, "dopants": {"Bi": {"effective_coordination_number": 3.57, "oxygen_bond_angstrom": 2.201, "share_of_its_oxygens_on_Si": 0.12, "share_of_its_oxygens_on_Hf": 0.75}, "Ge": {"effective_coordination_number": 3.96, "oxygen_bond_angstrom": 1.752, "share_of_its_oxygens_on_Si": 0.38, "share_of_its_oxygens_on_Hf": 0.5}}, "Si_O_Si_bridges": 43, "oxygens_on_one_Si": 10, "O_O_bonds": 0}, "structure_from_the_learned_potentials": {"cell_angstrom": [10.5, 10.5, 30.0], "elements": "O Si Si O O Si Si O O Si O O O O O O Si Si O O O O O Si O O O O O Si O O Si Si Si O O O O O Si O Si O O Si O Si O O O O O O Si Si Si O Si O Si O O O O O Si Si Si O O O O O Hf O O O O O Hf O Hf O Hf O O O O Hf O O O O O Hf O Hf Hf O Hf O O Hf Hf O O O O Hf O O Hf O O Hf Hf O Hf Hf O Hf Hf O O O Hf O O O O Hf O Hf O O Hf Hf O O O O O O Bi Bi O O O Ge O O Ge O O Bi Ge O Ge O Bi O O O O O", "tags": "1000100101101101111100110000111110100111001011001001100111001011001001112222122121212212112222211222212112121122122112121111112121122112221111111111111111111111111111", "positions_angstrom": [[0.939, 3.409, 10.903], [0.858, 0.258, 6.826], [0.683, 7.931, 6.478], [0.767, 7.976, 8.108], [4.046, 3.39, 14.552], [5.648, 7.048, 6.733], [1.409, 3.101, 6.891], [3.123, 6.369, 14.504], [6.904, 7.275, 5.68], [3.94, 1.236, 11.89], [9.936, 9.369, 12.792], [8.52, 2.298, 8.354], [4.538, 4.97, 12.422], [5.021, 0.062, 11.559], [2.857, 6.079, 8.198], [3.032, 0.86, 13.165], [0.096, 8.248, 13.768], [5.038, 3.688, 13.255], [8.679, 7.68, 11.342], [1.882, 8.794, 10.39], [10.346, 3.455, 6.633], [1.143, 9.414, 5.944], [3.674, 3.208, 17.321], [9.116, 9.226, 11.388], [4.306, 6.373, 6.077], [8.108, 4.556, 7.132], [7.948, 8.412, 7.765], [8.141, 2.042, 5.88], [7.834, 10.194, 11.596], [7.73, 2.633, 9.729], [6.49, 4.034, 13.865], [2.203, 6.275, 10.803], [5.441, 6.169, 11.738], [8.178, 8.204, 6.144], [6.462, 0.061, 10.824], [1.36, 10.481, 8.349], [1.685, 6.778, 5.95], [2.986, 1.705, 10.637], [6.318, 9.368, 9.741], [0.874, 7.264, 12.671], [8.206, 0.493, 6.434], [6.148, 6.028, 7.881], [6.961, 4.804, 15.22], [6.993, 0.261, 7.529], [9.653, 7.209, 14.584], [2.011, 7.692, 11.552], [1.627, 2.932, 8.478], [8.802, 3.104, 6.957], [9.997, 9.525, 10.04], [5.395, 8.51, 7.462], [6.852, 3.969, 9.383], [8.807, 2.797, 10.936], [5.463, 7.323, 12.883], [9.749, 0.4, 6.948], [2.838, 5.842, 6.604], [2.208, 2.994, 9.988], [8.431, 6.156, 10.953], [4.698, 6.42, 10.3], [6.639, 9.308, 8.197], [1.596, 1.596, 6.258], [10.008, 3.613, 11.683], [2.412, 4.269, 6.318], [3.147, 8.382, 12.425], [6.674, 1.493, 10.119], [9.667, 7.594, 5.955], [8.064, 9.692, 5.439], [3.316, 5.744, 9.728], [0.899, 9.18, 9.199], [7.376, 5.182, 8.449], [8.422, 6.032, 9.336], [8.56, 4.463, 15.27], [3.347, 4.151, 9.936], [4.645, 6.636, 22.749], [4.315, 8.386, 24.56], [3.166, 10.136, 24.134], [7.124, 4.886, 24.514], [6.01, 4.895, 20.953], [9.568, 8.389, 24.558], [7.167, 10.14, 22.555], [4.721, 6.504, 17.228], [0.503, 1.386, 23.028], [0.774, 3.003, 18.48], [5.76, 4.886, 23.036], [6.044, 4.117, 16.41], [3.17, 3.136, 24.132], [1.872, 4.892, 24.51], [9.073, 9.994, 19.516], [7.172, 6.63, 22.553], [3.241, 0.252, 16.662], [9.8, 1.447, 19.263], [4.643, 3.136, 22.741], [4.641, 10.139, 22.75], [9.894, 6.64, 22.745], [1.87, 1.386, 24.5], [9.567, 4.892, 24.561], [7.306, 10.151, 20.439], [0.788, 6.49, 18.767], [8.423, 6.637, 24.138], [5.758, 1.389, 23.039], [9.565, 1.382, 24.556], [8.421, 3.138, 24.143], [6.341, 0.324, 18.692], [1.917, 3.14, 22.548], [4.752, 4.9, 18.438], [7.417, 3.402, 20.419], [7.173, 3.137, 22.556], [3.403, 1.084, 19.331], [9.893, 3.14, 22.752], [1.265, 1.474, 15.732], [6.872, 7.238, 17.23], [9.887, 10.137, 22.739], [7.126, 8.386, 24.506], [10.27, 4.771, 19.209], [1.917, 10.134, 22.547], [1.922, 6.636, 22.548], [2.115, 1.678, 17.634], [7.139, 6.566, 20.477], [4.312, 1.391, 24.56], [7.255, 0.091, 16.617], [3.169, 6.636, 24.136], [6.566, 5.745, 18.663], [2.459, 10.492, 14.844], [1.987, 6.743, 20.354], [8.211, 8.791, 16.704], [6.24, 8.415, 20.901], [8.883, 1.087, 17.356], [0.508, 4.891, 23.033], [8.022, 7.734, 19.07], [1.874, 8.388, 24.505], [9.139, 6.193, 17.279], [8.626, 5.17, 20.483], [8.421, 10.136, 24.136], [7.123, 1.391, 24.515], [1.883, 10.123, 20.383], [8.105, 0.628, 14.891], [4.314, 4.882, 24.555], [0.507, 8.39, 23.03], [5.755, 8.388, 23.036], [5.755, 8.914, 17.095], [8.255, 1.536, 20.646], [0.788, 8.477, 20.867], [6.871, 6.381, 15.405], [0.601, 1.173, 20.87], [3.005, 8.536, 19.598], [1.83, 4.837, 13.805], [9.538, 2.059, 15.344], [5.686, 1.356, 16.072], [6.969, 5.743, 11.523], [8.823, 3.279, 18.957], [5.112, 1.417, 19.379], [1.071, 9.065, 14.758], [5.764, 1.158, 20.97], [9.666, 5.819, 15.671], [10.315, 3.284, 13.22], [3.48, 5.605, 19.669], [9.823, 8.422, 18.155], [4.864, 2.827, 16.069], [9.574, 5.195, 11.564], [4.0, 7.695, 13.79], [4.973, 2.438, 12.287], [3.7, 8.443, 17.316], [1.032, 0.216, 18.55], [3.975, 8.996, 14.925], [5.738, 3.044, 19.084], [0.739, 5.056, 15.555], [0.786, 5.029, 20.857]]}, "structure_after_r2SCAN": {"cell_angstrom": [10.5, 10.5, 30.0], "elements": "O Si Si O O Si Si O O Si O O O O O O Si Si O O O O O Si O O O O O Si O O Si Si Si O O O O O Si O Si O O Si O Si O O O O O O Si Si Si O Si O Si O O O O O Si Si Si O O O O O Hf O O O O O Hf O Hf O Hf O O O O Hf O O O O O Hf O Hf Hf O Hf O O Hf Hf O O O O Hf O O Hf O O Hf Hf O Hf Hf O Hf Hf O O O Hf O O O O Hf O Hf O O Hf Hf O O O O O O Bi Bi O O O Ge O O Ge O O Bi Ge O Ge O Bi O O O O O", "tags": "1000100101101101111100110000111110100111001011001001100111001011001001112222122121212212112222211222212112121122122112121111112121122112221111111111111111111111111111", "positions_angstrom": [[1.001, 3.426, 10.915], [0.858, 0.258, 6.826], [0.683, 7.931, 6.478], [0.767, 7.976, 8.108], [4.232, 3.664, 14.528], [5.648, 7.048, 6.733], [1.409, 3.101, 6.891], [3.418, 6.7, 14.515], [6.904, 7.275, 5.68], [4.082, 1.436, 11.874], [10.101, 9.488, 12.686], [8.52, 2.298, 8.354], [4.617, 5.183, 12.396], [5.112, 0.197, 11.625], [2.857, 6.079, 8.198], [3.149, 1.161, 13.144], [0.297, 8.509, 13.767], [5.196, 3.913, 13.216], [8.849, 7.669, 11.337], [1.893, 8.857, 10.386], [10.346, 3.455, 6.633], [1.143, 9.414, 5.944], [3.912, 3.652, 17.28], [9.189, 9.24, 11.368], [4.306, 6.373, 6.077], [8.108, 4.556, 7.132], [7.948, 8.412, 7.765], [8.141, 2.042, 5.88], [7.866, 10.138, 11.61], [7.761, 2.654, 9.734], [6.641, 4.357, 13.789], [2.271, 6.354, 10.822], [5.532, 6.342, 11.664], [8.178, 8.204, 6.144], [6.515, 0.071, 10.842], [1.36, 10.481, 8.349], [1.685, 6.778, 5.95], [3.117, 1.789, 10.59], [6.314, 9.392, 9.744], [1.102, 7.412, 12.766], [8.206, 0.493, 6.434], [6.148, 6.028, 7.881], [7.159, 5.186, 15.106], [6.993, 0.261, 7.529], [9.826, 7.542, 14.602], [2.153, 7.795, 11.544], [1.627, 2.932, 8.478], [8.802, 3.104, 6.957], [9.989, 9.552, 9.98], [5.395, 8.51, 7.462], [6.852, 3.969, 9.383], [8.86, 2.838, 10.9], [5.663, 7.537, 12.758], [9.749, 0.4, 6.948], [2.838, 5.842, 6.604], [2.255, 3.037, 9.974], [8.53, 6.161, 10.931], [4.743, 6.524, 10.233], [6.639, 9.308, 8.197], [1.596, 1.596, 6.258], [10.065, 3.601, 11.693], [2.412, 4.269, 6.318], [3.359, 8.492, 12.287], [6.75, 1.486, 10.125], [9.667, 7.594, 5.955], [8.064, 9.692, 5.439], [3.357, 5.803, 9.726], [0.899, 9.18, 9.199], [7.376, 5.182, 8.449], [8.481, 5.998, 9.312], [8.762, 4.846, 15.093], [3.375, 4.214, 9.931], [5.002, 7.217, 22.726], [4.672, 8.967, 24.537], [3.523, 10.717, 24.111], [7.48, 5.467, 24.491], [6.328, 5.444, 20.933], [9.925, 8.97, 24.534], [7.523, 10.721, 22.531], [4.974, 6.915, 17.083], [0.859, 1.967, 23.004], [1.036, 3.481, 18.39], [6.116, 5.466, 23.012], [6.291, 4.512, 16.333], [3.526, 3.717, 24.108], [2.228, 5.473, 24.487], [9.374, 10.446, 19.598], [7.529, 7.211, 22.529], [3.467, 0.61, 16.653], [10.082, 1.954, 19.241], [4.999, 3.717, 22.718], [4.998, 10.72, 22.726], [10.25, 7.221, 22.721], [2.227, 1.967, 24.477], [9.924, 5.473, 24.537], [7.593, 10.724, 20.44], [0.985, 7.093, 18.754], [8.779, 7.218, 24.114], [6.114, 1.97, 23.016], [9.922, 1.963, 24.532], [8.778, 3.718, 24.119], [6.611, 0.838, 18.676], [2.274, 3.721, 22.525], [4.987, 5.401, 18.365], [7.7, 3.93, 20.391], [7.529, 3.718, 22.533], [3.69, 1.605, 19.293], [10.25, 3.721, 22.729], [1.515, 1.855, 15.688], [7.118, 7.666, 17.151], [10.244, 10.718, 22.716], [7.483, 8.967, 24.483], [10.52, 5.308, 19.142], [2.274, 10.714, 22.524], [2.278, 7.217, 22.524], [2.358, 2.13, 17.585], [7.439, 7.102, 20.439], [4.668, 1.972, 24.537], [7.506, 0.519, 16.612], [3.526, 7.216, 24.112], [6.771, 6.275, 18.645], [2.656, 10.833, 14.854], [2.237, 7.279, 20.328], [8.441, 9.203, 16.599], [6.588, 8.973, 20.873], [9.109, 1.432, 17.419], [0.865, 5.472, 23.01], [8.32, 8.167, 18.951], [2.231, 8.969, 24.481], [9.38, 6.46, 17.268], [8.915, 5.695, 20.427], [8.777, 10.717, 24.113], [7.48, 1.972, 24.492], [2.204, 10.684, 20.37], [8.338, 1.109, 14.881], [4.67, 5.463, 24.532], [0.863, 8.971, 23.006], [6.112, 8.969, 23.012], [5.981, 9.339, 17.145], [8.581, 2.076, 20.634], [1.138, 9.035, 20.855], [7.098, 6.762, 15.313], [0.934, 1.724, 20.831], [3.316, 9.073, 19.518], [2.116, 5.28, 13.786], [9.793, 2.512, 15.3], [5.904, 1.741, 16.045], [7.027, 5.824, 11.432], [9.102, 3.784, 18.92], [5.397, 1.953, 19.338], [1.282, 9.389, 14.678], [6.088, 1.784, 20.934], [9.87, 6.14, 15.655], [10.318, 3.166, 13.198], [3.722, 6.183, 19.553], [10.072, 8.993, 18.119], [5.104, 3.218, 16.058], [9.641, 5.194, 11.592], [4.258, 8.024, 13.719], [5.114, 2.665, 12.231], [3.924, 8.862, 17.341], [1.294, 0.7, 18.537], [4.22, 9.379, 14.766], [6.017, 3.577, 19.026], [0.961, 5.42, 15.487], [1.088, 5.577, 20.788]]}, "run_times": ["melt and quench of 2 cells with the learned potential PET-MAD, 64 runs (166 atoms): 2,166 to 7,622 s each on 4 vCPUs (AMD EPYC, Intel Xeon).", "r²SCAN relaxation, 128 runs (166 atoms): 136 to 1,329 s each on 16 vCPUs (AMD EPYC, Intel Xeon).", "HSE06 single point, 4 runs (166 atoms): 404 to 640 s each on 16 vCPUs (AMD EPYC, Intel Xeon)."]}